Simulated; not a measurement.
{"formula": "Pr3NbO7", "space_group": "Cmcm", "property": "dielectric response", "method": {"name": "r²SCAN perturbation theory, at 0 K", "program": "our DFT code", "known_error": "In our tests against measurements, in r²SCAN, electronic permittivities under 5, in transition metals' compounds, were typically 10% off (4 crystals); in oxides with 4f in the core, three electronic ones were within 7%."}, "notes": ["The indices and the reflectance, at normal incidence, hold well below the gap and above the vibrations, and the polarisability is by Clausius and Mossotti's relation. A single permittivity is a mean over directions, and the single index and the reflectance follow from the mean electronic permittivity. The principal indices are listed lowest first, and the birefringence is their spread.", "Tensors have x along a and y in the plane of a and b, and a Born tensor is that of the atom at its site's listed position, with a row for each direction of the field. An element's sites are numbered in the structure's order.", "The listed frequencies are harmonic, at Γ and transverse, with each degenerate set given once, and a negative one is imaginary. Stability away from Γ wasn't calculated.", "The remaining notes are on the crystal's structure and ground state.", "Pr is calculated as trivalent, with its 4f electrons held in the core, so their moment and levels are left out. Its PAW file is pslibrary's, regenerated with an added f projector that was set by agreement with VASP.", "Pr's filled 4f level can really lie above the anions' bands, and narrow the gap greatly.", "The gap in r²SCAN is usually too narrow, unless a real 4f level lies inside it."], "caution": "Some of these results are doubtful; see the notes after them.", "structure": {"cell": {"a": 11.085, "b": 7.532, "c": 7.723}, "sites": [["Pr", "4a", 0, 0, 0], ["Pr", "8g", 0.2245, 0.3009, 0.25], ["Nb", "4b", 0, 0.5, 0], ["O", "4c", 0, 0.4304, 0.25], ["O", "8g", 0.1307, 0.0248, 0.25], ["O", "16h", 0.1253, 0.3147, 0.536]], "relaxed_in": "r²SCAN", "starting_structure": "a calculated one from the Materials Project"}, "values": {"static_permittivity": null, "electronic_permittivity": 4.67, "ionic_permittivity": null, "refractive_index": 2.16, "principal_refractive_indices": [2.153, 2.161, 2.172], "birefringence": 0.019, "reflectance_below_the_gap": 0.135, "electronic_polarisability_Å3_per_formula_unit": 21.2, "static_permittivity_tensor": null, "electronic_permittivity_tensor": [[4.72, 0, 0], [0, 4.63, 0], [0, 0, 4.67]], "born_charges_e": [{"site": "Pr1", "mean": 4.18, "tensor": [[3.68, 0, 0], [0, 4.19, 0.07], [0, 0.25, 4.69]]}, {"site": "Pr2", "mean": 4.22, "tensor": [[4.73, 0.25, 0], [0.04, 4.03, 0], [0, 0, 3.9]]}, {"site": "Nb", "mean": 7.12, "tensor": [[6.72, 0, 0], [0, 7.09, 0.09], [0, -1.04, 7.53]]}, {"site": "O1", "mean": -2.99, "tensor": [[-1.88, 0, 0], [0, -1.52, 0], [0, 0, -5.57]]}, {"site": "O2", "mean": -2.85, "tensor": [[-2.9, -0.08, 0], [0.13, -3.03, 0], [0, 0, -2.61]]}, {"site": "O3", "mean": -2.76, "tensor": [[-3.04, 1.19, -0.22], [1.19, -2.94, 0.15], [-0.35, 0.19, -2.31]]}], "infrared_active_frequencies_cm-1": [-74, -70, 80, 80, 90, 122, 136, 141, 154, 190, 193, 216, 240, 271, 275, 282, 293, 324, 332, 363, 367, 410, 441, 448, 460, 464, 541, 546, 571], "permittivity_that_each_adds": null, "other_optical_frequencies_cm-1": [72, 91, 95, 112, 121, 128, 133, 167, 170, 173, 190, 245, 245, 248, 293, 325, 327, 332, 349, 378, 381, 385, 391, 422, 449, 453, 459, 482, 530, 542, 581, 622, 706, 823], "highest_polar_longitudinal_frequency_cm-1": 687}, "ground_state": {"method": "r²SCAN", "program": "our DFT code", "energy_above_hull_meV_per_atom": 0, "magnetic_order_without_4f_moments": "none"}, "notes_on_the_results": {"notes": ["The static permittivity is too unsure to count as a result. A vibration at Γ is imaginary, at 74i cm⁻¹, so in r²SCAN the crystal would distort, unless zero-point motion or heat holds it. The ions' response holds only at a minimum. Moving the atoms along the vibration at 74i cm⁻¹ would lower the space group to Cmc2_1. From the electrons and the real vibrations alone, the static permittivity would be 30.1 along a, 26.1 along b and 48.2 along c, with a mean of 34.8. That leaves out a polar vibration that came out imaginary or at zero, so a real crystal's value may be far higher for a field along that vibration's dipole.", "The lowest optical vibration's kinetic energy is 83% Pr and 16% O, and the highest one's 100% O.", "By site, the lowest vibration's kinetic energy is 82% Pr1 and 15% O3.", "The structure's symmetry forbids piezoelectricity."]}, "run_times": {"this_property": ["Our DFT code, r²SCAN DFPT Γ-point phonons, permittivity and Born charges with their ground state (22 atoms, 36 k-points, 192-point k-mesh for the field's response in a reduced basis): 10 min on 16 vCPUs (AMD EPYC)."]}}